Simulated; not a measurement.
{"formula": "HfZrO4", "space_group": "P-1", "property": "a dopant's or impurity's charge states, levels and formation energy", "of": {"defect": "Pt on Zr's site"}, "series": ["Guests on Zr's site in HfZrO4 (P-1)", "Pt on Zr's site in different crystals"], "results": {"r²SCAN": {"method": {"name": "r²SCAN supercell at one k-point, searched from several starting structures in PBEsol, with more supplied afterwards, corrected for its size, and set against HSE06's band edges, with the energies of the states that are stable or nearly so from a larger supercell of 144 atoms", "program": "VASP 6.6.1 for the supercells and the alignment of the band edges, and our DFT code for the host's permittivities, gap in HSE06 and competing phases, with our own scripts for the search, the relaxations and the size correction", "known_error": "As it's run here, against 33 measured levels of 4d and 5d metals on a site (21 in Si or Ge), this method was 0.18 eV off on average, or 14% of the gap (35% at worst), and mostly too high, where guessing mid-gap is 26% off. Any that it didn't find in the gap (5) count as at its edge. That passed our mark. The tests of the method as it's run here weren't blind: the calculation, and our rules for which values count, were refined after results on those cases had been seen, though nothing was fitted to them. Formation energies were checked only for 8 interstitial 3d metals in Si, and were 0.43 eV (16%) from measured ones on average, and mostly too low.", "formation_energies": "They are VASP's, all lowered by 0.13 eV, which is our DFT code's difference from it on single points at a charge of 0, each with its own elements. That is because VASP's PAW files here are lighter. At a charge of −4 the shifted energy still lies about 0.14 eV below our DFT code's."}, "values": {"host_band_gap_in_HSE06_eV": 5.38, "stable_charges": [2, 1, 0, -2, -4], "transition_levels": [{"charges": "+2/+1", "above_valence_band_eV": 0.49, "below_conduction_band_eV": 4.89}, {"charges": "+1/0", "above_valence_band_eV": 0.99, "below_conduction_band_eV": 4.39}, {"charges": "0/-2", "above_valence_band_eV": 2.94, "below_conduction_band_eV": 2.44}, {"charges": "-2/-4", "above_valence_band_eV": 4.51, "below_conduction_band_eV": 0.87}], "formation_energy_with_fermi_level_at_valence_band_top_eV": {"+2": 0.0, "+1": 0.49, "0": 1.48, "-1": 4.84, "-2": 7.36, "-3": 12.33, "-4": 16.37}, "formation_energy_with_fermi_level_in_mid_gap_eV": 1.48, "growth_for_these_energies": {"favours_the_defect": "most", "chemical_potentials_from_elements_at_0_K_eV": {"Pt": 0.0, "Zr": -9.04}, "in_equilibrium_with": ["O₂ gas at 1000 K and 1 bar", "elemental Pt", "solid ZrO₂ from the Materials Project"]}, "unpaired_electrons": {"+2": null, "+1": 1, "0": 0, "-2": 0, "-4": 0}, "capture_of_a_carrier": {"charge_before": -1, "captures": "electron", "zero_phonon_line_eV": 2.86, "relaxation_energy_eV": 2.59, "mean_phonon_energy_meV": null, "huang_rhys_factor": null, "classical_barrier_to_nonradiative_capture_eV": null, "emission_peak_if_radiative_eV": null, "emission_width_at_300_K_eV": null}}, "bader_charges": {"method": "Bader's partition of r²SCAN's density in our DFT code, on VASP's structures and spins, in units of e. They are usually much smaller than formal charges.", "by_the_cell's_charge": {"+2": {"guest": 1.87, "atom_that_it_replaces": 2.69, "nearest_neighbours": [{"element": "O", "count": 6, "mean_charge": -1.1, "in_the_perfect_crystal": -1.35}]}, "+1": {"guest": 1.81, "atom_that_it_replaces": 2.69, "nearest_neighbours": [{"element": "O", "count": 6, "mean_charge": -1.14, "in_the_perfect_crystal": -1.35}]}, "0": {"guest": 1.64, "atom_that_it_replaces": 2.69, "nearest_neighbours": [{"element": "O", "count": 6, "mean_charge": -1.2, "in_the_perfect_crystal": -1.35}]}, "−2": {"guest": 0.89, "atom_that_it_replaces": 2.69, "nearest_neighbours": [{"element": "O", "count": 4, "mean_charge": -1.24, "in_the_perfect_crystal": -1.35}]}, "−4": {"guest": 0.0, "atom_that_it_replaces": 2.69, "nearest_neighbours": [{"element": "O", "count": 2, "mean_charge": -1.22, "in_the_perfect_crystal": -1.33}]}}}, "second_code": {"method": "Our DFT code repeated the stable states in r²SCAN as single points on VASP's structures and spins, with its own PAW files and its own energies of the elements. It then searched each for a lower electronic state, with the spin free and the atoms held. The structures, the band edges, any change in a larger supercell and any hydrogen-like estimate are taken from the first calculation, so those aren't checked.", "levels_above_valence_band": {"(+2/+1)": {"VASP_eV": 0.49, "dft_eV": 0.52, "difference_as_percent_of_the_gap": 0.7}, "(+1/0)": {"VASP_eV": 0.99, "dft_eV": 1.04, "difference_as_percent_of_the_gap": 0.9}, "(0/−2)": {"VASP_eV": 2.94, "dft_eV": 2.98, "difference_as_percent_of_the_gap": 0.6}, "(−2/−4)": {"VASP_eV": 4.51, "dft_eV": 4.54, "difference_as_percent_of_the_gap": 0.7}}, "formation_energy_from_the_elements_in_mid_gap": {"VASP_eV": 10.65, "dft_eV": 10.52, "difference_as_percent": -1.2}, "search_by_charge": {"+2": "It found no state more than 0.05 eV lower.", "+1": "It found no state more than 0.05 eV lower.", "0": "It found no state more than 0.05 eV lower.", "−2": "It found no state more than 0.05 eV lower.", "−4": "It found no state more than 0.05 eV lower."}}, "g0w0": {"method": "Our DFT code ran G₀W₀ from r²SCAN, without spin–orbit coupling, on the host's own cell, with a k-mesh of 3×3×3, and on the defect's closed shells, with the supercell's 72 sites and one k-point. A closed shell's quasiparticle gives the level with the atoms held, and our own code corrects that for the cell's size, taking its charge as a point. VASP's energy of the relaxation that follows is added where an electron leaves, and subtracted where one arrives. A level that takes several electrons at once is the mean of its steps. These levels weren't converged in the cell's size or checked against measurements, and a d or f level can depend strongly on the functional from which G₀W₀ starts.", "host's_gap_eV": 5.74, "levels": {"(+1/0)": {"r²SCAN's_level_as_percent_of_HSE06's_gap": 18, "G₀W₀'s_level_above_its_valence_band_eV": 0.7, "as_percent_of_its_gap": 12, "steps": [{"from_charge": 0, "to_charge": 1, "G₀W₀'s_level_with_the_atoms_held_eV": 0.19, "r²SCAN's_relaxation_energy_eV": 0.48, "change_in_a_larger_supercell_eV": 0.03}]}, "(0/−2)": {"r²SCAN's_level_as_percent_of_HSE06's_gap": 55, "G₀W₀'s_level_above_its_valence_band_eV": 2.97, "as_percent_of_its_gap": 52, "steps": [{"from_charge": 0, "to_charge": -1, "G₀W₀'s_level_with_the_atoms_held_eV": 4.64, "r²SCAN's_relaxation_energy_eV": 1.22}, {"from_charge": -2, "to_charge": -1, "G₀W₀'s_level_with_the_atoms_held_eV": 1.42, "r²SCAN's_relaxation_energy_eV": 1.08, "change_in_a_larger_supercell_eV": 0.03}]}, "(−2/−4)": {"r²SCAN's_level_as_percent_of_HSE06's_gap": 84, "G₀W₀'s_level_above_its_valence_band_eV": 4.81, "as_percent_of_its_gap": 84, "steps": [{"from_charge": -2, "to_charge": -3, "G₀W₀'s_level_with_the_atoms_held_eV": 6.28, "r²SCAN's_relaxation_energy_eV": 0.78, "change_in_a_larger_supercell_eV": 0.02}, {"from_charge": -4, "to_charge": -3, "G₀W₀'s_level_with_the_atoms_held_eV": 2.55, "change_in_a_larger_supercell_eV": -0.02}]}}}}, "HSE06": {"method": {"name": "HSE06 supercell at one k-point, with the atoms relaxed from where r²SCAN left them after a search in PBEsol, and from the structures that were supplied afterwards, and corrected for its size, with r²SCAN's changes of energy in a larger supercell of 144 atoms", "program": "Our DFT code, after the semilocal runs in VASP 6.6.1, with our own scripts for the search, the relaxations and the size correction", "known_error": "As it's run here, against 33 measured levels of 4d and 5d metals on a site (21 in Si or Ge), this method was 0.12 eV off on average, or 10% of the gap (32% at worst), and mostly too high, where guessing mid-gap is 26% off. Any that it didn't find in the gap (6) count as at its edge. That passed our mark. The tests of the method as it's run here weren't blind: the calculation, and our rules for which values count, were refined after results on those cases had been seen, though nothing was fitted to them."}, "values": {"host_band_gap_eV": 5.45, "stable_charges": [1, 0, -2, -4], "further_charges_may_be_stable": true, "transition_levels": [{"charges": "+1/0", "above_valence_band_eV": 0.85, "below_conduction_band_eV": 4.6}, {"charges": "0/-2", "above_valence_band_eV": 2.96, "below_conduction_band_eV": 2.49}, {"charges": "-2/-4", "above_valence_band_eV": 4.69, "below_conduction_band_eV": 0.76}]}}, "DD-RSH-CAM": {"method": {"name": "DD-RSH-CAM supercell at one k-point, with the atoms relaxed from where r²SCAN left them after a search in PBEsol, and from the structures that were supplied afterwards, and corrected for its size, with r²SCAN's changes of energy in a larger supercell of 144 atoms", "program": "Our DFT code, after the semilocal runs in VASP 6.6.1, with our own scripts for the search, the relaxations and the size correction", "known_error": "As it's run here, against 31 measured levels of 4d and 5d metals on a site (21 in Si or Ge), this method was 0.17 eV off on average, or 13% of the gap (32% at worst), and mostly too high, where guessing mid-gap is 25% off. Any that it didn't find in the gap (6) count as at its edge. That passed our mark. It gave no value for 2 more. The tests of the method as it's run here weren't blind: the calculation, and our rules for which values count, were refined after results on those cases had been seen, though nothing was fitted to them."}, "values": {"host_band_gap_eV": 6.53, "stable_charges": [2, 1, 0, -2, -4], "transition_levels": [{"charges": "+2/+1", "above_valence_band_eV": 1.15, "below_conduction_band_eV": 5.38}, {"charges": "+1/0", "above_valence_band_eV": 1.63, "below_conduction_band_eV": 4.9}, {"charges": "0/-2", "above_valence_band_eV": 3.51, "below_conduction_band_eV": 3.02}, {"charges": "-2/-4", "above_valence_band_eV": 5.4, "below_conduction_band_eV": 1.13}]}}}, "formation_energy_from_the_elements_in_mid_gap": {"about": "The guest comes from its element at 0 K, and any atom that it replaces returns to its own, so no compound limits their chemical potentials. The Fermi level is in the middle of HSE06's gap, and each method has its own lowest charge there. The elements have r²SCAN's structures and magnetic orders in each method, but for weak moments and moves worth under 0.05 eV, and any change that r²SCAN found in a larger supercell is added in each, unless the notes on HSE06 say otherwise. Unless it's noted otherwise, the r²SCAN and rev-vdW-DF2 values are VASP's, shifted by our DFT code's difference from it on single points in r²SCAN. The HSE06 value comes from the same code and supercells as its levels, with no dispersion forces. The rev-vdW-DF2 value comes from single points in VASP on r²SCAN's structures and spins, at each charge within 0.5 eV of the lowest in r²SCAN. HSE06's and rev-vdW-DF2's formation energies haven't been checked against measurements. HSE06's value rests on elemental Pt and Zr, and a hybrid is poorly suited to a metal with partly filled d bands.", "r²SCAN": {"program": "VASP, shifted towards our DFT code", "charge": 0, "energy_eV": 10.52}, "HSE06": {"program": "our DFT code", "charge": 0, "energy_eV": 10.44, "by_charge_with_fermi_level_at_valence_band_top_eV": {"+1": 9.6, "0": 10.44, "−2": 16.35, "−4": 25.74}}, "rev-vdW-DF2": {"program": "VASP, shifted towards our DFT code", "charge": 0, "energy_eV": 10.13}, "agreement": {"on_the_sign": "they agree", "spread_eV": 0.39, "spread_as_percent_of_the_mean_size": 4}}, "explaining_quantities": {"about": "These are for the first supercell, and the charges that came out stable, except those whose energy is only an estimate. Each functional relaxes from the last one's structure, and stops once it's predicted to gain under 8 meV more (16 in r²SCAN, after its first step), so distances may be a few hundredths of an Å off its own minimum, or still the last one's. One k-point can split bonds that should be equal, by as much as 6% for a soft centre in a narrow gap, and so a splitting of that size doesn't show a real distortion. A guest's move off its site may be false too. Orbitals are Kohn–Sham ones at the supercell's one k-point, which misses the band edges, and count from that functional's own valence-band top with no correction for the cell's charge, so they aren't transition levels. The nearest atoms needn't all be bonded.", "host_band_edges_on_r²SCAN's_structure_with_the_mean_potentials_aligned": {"r²SCAN": {"valence_band_top_eV": 0.0, "conduction_band_bottom_eV": 4.29}, "HSE06": {"valence_band_top_eV": -0.7, "conduction_band_bottom_eV": 4.68}}, "host_static_permittivity_in_r²SCAN_principal_values": [15.5, 19.6, 21.4], "r²SCAN": {"moments_and_shares": "within VASP's atomic spheres", "nearest_atoms_of_the_replaced_atom_Å": {"O": [2.06, 2.07, 2.15, 2.16, 2.18, 2.26, 2.27]}, "by_charge": {"+2": {"is_settled": false, "nearest_atoms_Å": {"O": [1.96, 1.97, 2.03, 2.08, 2.14, 2.64]}, "guest_off_its_site_Å": 0.22, "largest_move_of_a_host_atom_Å": 0.21, "the_cell's_moment_μB": 2, "moment_on_the_guest_μB": 0.53, "highest_filled_orbital": {"eV": -0.05, "percent_on_the_guest": 3}, "lowest_empty_orbital": {"eV": 0.22, "percent_on_the_guest": 27}}, "+1": {"no_atom_moved_in_this_functional": true, "nearest_atoms_Å": {"O": [1.94, 1.98, 1.99, 2.03, 2.07, 2.13, 2.88]}, "guest_off_its_site_Å": 0.3, "largest_move_of_a_host_atom_Å": 0.34, "the_cell's_moment_μB": 1, "moment_on_the_guest_μB": 0.36, "highest_filled_orbital": {"eV": -0.01, "percent_on_the_guest": 10}, "lowest_empty_orbital": {"eV": 0.35, "percent_on_the_guest": 41}}, "0": {"no_atom_moved_in_this_functional": true, "nearest_atoms_Å": {"O": [1.98, 1.98, 2.05, 2.07, 2.1, 2.14, 2.87]}, "guest_off_its_site_Å": 0.3, "largest_move_of_a_host_atom_Å": 0.34, "the_cell's_moment_μB": 0, "highest_filled_orbital": {"eV": 0.3, "percent_on_the_guest": 46}, "lowest_empty_orbital": {"eV": 3.15, "percent_on_the_guest": 53}}, "-2": {"nearest_atoms_Å": {"O": [1.98, 2.02, 2.02, 2.06, 3.02, 3.07], "Hf": [2.87]}, "guest_off_its_site_Å": 0.84, "largest_move_of_a_host_atom_Å": 0.31, "the_cell's_moment_μB": 0, "highest_filled_orbital": {"eV": 1.26, "percent_on_the_guest": 71}, "lowest_empty_orbital": {"eV": 4.38, "percent_on_the_guest": 46}}, "-4": {"nearest_atoms_Å": {"O": [2.02, 2.47, 2.7], "Hf": [2.57, 3.0], "Zr": [2.58]}, "guest_off_its_site_Å": 1.39, "largest_move_of_a_host_atom_Å": 0.87, "the_cell's_moment_μB": 0, "highest_filled_orbital": {"eV": 1.78, "percent_on_the_guest": 62}, "lowest_empty_orbital": {"eV": 4.52, "percent_on_the_guest": 1}}}}, "HSE06": {"moments_and_shares": "Hirshfeld's and Voronoi's, in our DFT code", "nearest_atoms_of_the_replaced_atom_Å": {"O": [2.05, 2.06, 2.14, 2.16, 2.17, 2.26, 2.27]}, "by_charge": {"+2": {"is_settled": false, "nearest_atoms_Å": {"O": [1.94, 1.98, 1.98, 2.01, 2.03, 2.05, 2.73]}, "guest_off_its_site_Å": 0.38, "largest_move_of_a_host_atom_Å": 1.2, "the_cell's_moment_μB": 0, "highest_filled_orbital": {"eV": 0.36, "percent_on_the_guest": 34}, "lowest_empty_orbital": {"eV": 4.69, "percent_on_the_guest": 40}}, "+1": {"nearest_atoms_Å": {"O": [1.91, 1.95, 1.95, 2.0, 2.06, 2.1, 2.9]}, "guest_off_its_site_Å": 0.31, "largest_move_of_a_host_atom_Å": 0.35, "the_cell's_moment_μB": 1, "moment_on_the_guest_μB": 0.29, "highest_filled_orbital": {"eV": -0.01, "percent_on_the_guest": 5}, "lowest_empty_orbital": {"eV": 1.78, "percent_on_the_guest": 26}}, "0": {"nearest_atoms_Å": {"O": [1.95, 1.97, 2.03, 2.05, 2.08, 2.13, 2.87]}, "guest_off_its_site_Å": 0.29, "largest_move_of_a_host_atom_Å": 0.34, "the_cell's_moment_μB": 0, "highest_filled_orbital": {"eV": 0.23, "percent_on_the_guest": 34}, "lowest_empty_orbital": {"eV": 4.54, "percent_on_the_guest": 44}}, "-2": {"nearest_atoms_Å": {"O": [1.96, 2.01, 2.01, 2.03, 3.04, 3.06], "Hf": [2.87]}, "guest_off_its_site_Å": 0.85, "largest_move_of_a_host_atom_Å": 0.31, "the_cell's_moment_μB": 0, "highest_filled_orbital": {"eV": 1.24, "percent_on_the_guest": 62}, "lowest_empty_orbital": {"eV": 5.7, "percent_on_the_guest": 2}}, "-4": {"nearest_atoms_Å": {"O": [2.01, 2.46, 2.71], "Zr": [2.57], "Hf": [2.59, 2.98]}, "guest_off_its_site_Å": 1.4, "largest_move_of_a_host_atom_Å": 0.86, "the_cell's_moment_μB": 0, "highest_filled_orbital": {"eV": 2.07, "percent_on_the_guest": 51}, "lowest_empty_orbital": {"eV": 5.69, "percent_on_the_guest": 1}}}}, "DD-RSH-CAM": {"moments_and_shares": "Hirshfeld's and Voronoi's, in our DFT code", "nearest_atoms_of_the_replaced_atom_Å": {"O": [2.05, 2.06, 2.13, 2.15, 2.16, 2.26, 2.28]}, "by_charge": {"+2": {"nearest_atoms_Å": {"O": [1.94, 1.96, 1.98, 1.98, 2.06, 2.11, 2.87]}, "guest_off_its_site_Å": 0.32, "largest_move_of_a_host_atom_Å": 0.32, "the_cell's_moment_μB": 2, "moment_on_the_guest_μB": 0.11, "highest_filled_orbital": {"eV": -0.03, "percent_on_the_guest": 6}, "lowest_empty_orbital": {"eV": 3.28, "percent_on_the_guest": 6}}, "+1": {"nearest_atoms_Å": {"O": [1.95, 1.95, 1.97, 1.99, 2.06, 2.1, 2.91]}, "guest_off_its_site_Å": 0.34, "largest_move_of_a_host_atom_Å": 0.34, "the_cell's_moment_μB": 1, "moment_on_the_guest_μB": 0.1, "highest_filled_orbital": {"eV": 0.0, "percent_on_the_guest": 8}, "lowest_empty_orbital": {"eV": 3.46, "percent_on_the_guest": 9}}, "0": {"nearest_atoms_Å": {"O": [1.94, 1.95, 2.03, 2.04, 2.07, 2.13, 2.9]}, "guest_off_its_site_Å": 0.3, "largest_move_of_a_host_atom_Å": 0.36, "the_cell's_moment_μB": 0, "highest_filled_orbital": {"eV": 0.13, "percent_on_the_guest": 30}, "lowest_empty_orbital": {"eV": 5.7, "percent_on_the_guest": 43}}, "-2": {"nearest_atoms_Å": {"O": [1.96, 2.01, 2.01, 2.03, 3.03, 3.08], "Hf": [2.89]}, "guest_off_its_site_Å": 0.85, "largest_move_of_a_host_atom_Å": 0.32, "the_cell's_moment_μB": 0, "highest_filled_orbital": {"eV": 1.25, "percent_on_the_guest": 70}, "lowest_empty_orbital": {"eV": 6.78, "percent_on_the_guest": 1}}, "-4": {"nearest_atoms_Å": {"O": [2.0, 2.5, 2.72], "Zr": [2.59], "Hf": [2.6, 2.95]}, "guest_off_its_site_Å": 1.41, "largest_move_of_a_host_atom_Å": 0.86, "the_cell's_moment_μB": 0, "highest_filled_orbital": {"eV": 2.31, "percent_on_the_guest": 53}, "lowest_empty_orbital": {"eV": 6.76, "percent_on_the_guest": 1}}}}}, "structure": {"host": {"relaxed_in": "r²SCAN", "relaxed_by": "our DFT code", "cell": {"a": 5.133, "b": 5.204, "c": 5.312, "alpha": 89.89, "beta": 80.57, "gamma": 89.85}, "sites": [["Hf", "2i", 0.2229, 0.4587, 0.2084], ["Zr", "2i", 0.2246, 0.0427, 0.7095], ["O", "2i", 0.0505, 0.7554, 0.9784], ["O", "2i", 0.052, 0.7403, 0.4782], ["O", "2i", 0.4289, 0.167, 0.3435], ["O", "2i", 0.4318, 0.3345, 0.8447]], "starting_structure": "an ordered model of a disordered alloy, made by putting other elements into a structure from the Materials Project or the Crystallography Open Database and relaxing it with the learned potential PET-OMat"}, "defect_in_r²SCAN": {"supercell_vectors_Å": [[-6.006, 5.199, -5.218], [-6.042, -5.209, -5.214], [-3.35, 0.023, 10.493]], "the_16_nearest_atoms_from_the_guest_by_charge_Å": {"+2, not settled": [["O", 1.62, -1.04, -0.09], ["O", 0.69, 0.76, -1.67], ["O", 1.02, 1.44, 0.88], ["O", -1.04, -1.43, -0.99], ["O", -1.58, 1.15, -0.71], ["O", -0.7, -1.29, 1.56], ["O", -1.28, 1.25, 1.94], ["Zr", 2.48, -0.38, -2.05], ["Hf", -0.51, 2.3, -2.43], ["Hf", -2.28, -2.51, 0.64], ["Zr", -2.78, -0.4, -2.01], ["O", 1.21, -1.86, -2.71], ["Hf", -2.28, 2.69, 0.65], ["O", -3.47, -1.06, -0.14], ["Hf", 0.34, 2.27, 2.85], ["Zr", -1.84, -0.35, 3.26]], "+1": [["O", 1.64, -1.03, -0.06], ["O", 0.68, 0.8, -1.67], ["O", 0.96, 1.48, 0.92], ["O", -1.09, -1.42, -0.96], ["O", -1.6, 1.16, -0.62], ["O", -0.75, -1.2, 1.59], ["O", -1.38, 1.38, 2.12], ["Zr", 2.44, -0.34, -2.0], ["Hf", -0.54, 2.32, -2.36], ["Hf", -2.31, -2.44, 0.71], ["O", 1.17, -1.83, -2.66], ["Zr", -2.83, -0.36, -1.96], ["Hf", -2.29, 2.7, 0.75], ["O", -3.51, -1.01, -0.08], ["Hf", 0.28, 2.27, 2.91], ["O", 3.44, 1.22, -0.74]], "0": [["O", 0.69, 0.82, -1.66], ["O", 1.73, -0.97, -0.02], ["O", -1.09, -1.44, -0.96], ["O", 1.01, 1.54, 0.93], ["O", -1.62, 1.18, -0.64], ["O", -0.73, -1.21, 1.61], ["O", -1.38, 1.38, 2.11], ["Zr", 2.44, -0.34, -1.97], ["Hf", -0.53, 2.32, -2.36], ["Hf", -2.29, -2.43, 0.71], ["Zr", -2.8, -0.34, -1.95], ["O", 1.18, -1.82, -2.67], ["Hf", -2.27, 2.7, 0.73], ["O", -3.5, -1.0, -0.07], ["Hf", 0.32, 2.26, 2.87], ["O", 3.48, 1.24, -0.74]], "-2": [["O", 0.88, 1.76, -0.17], ["O", -1.02, -1.61, 0.66], ["O", 1.52, -0.96, -0.93], ["O", -1.49, 1.11, 0.88], ["Hf", 0.21, 2.22, 1.8], ["O", 0.39, 0.67, -2.91], ["O", 1.41, 0.78, 2.61], ["O", -1.54, -1.69, -2.06], ["Zr", -2.08, -0.43, 2.26], ["O", -2.1, 1.3, -1.92], ["O", 1.89, -1.98, 1.59], ["Hf", 0.14, -3.03, 1.84], ["Zr", 2.03, -0.36, -2.93], ["Hf", -2.48, 2.58, -0.4], ["O", -0.48, -1.54, 3.25], ["Hf", -2.54, -2.57, -0.39]], "-4": [["O", 0.62, 0.57, 1.74], ["O", -0.33, -0.63, -1.89], ["O", 1.14, -2.16, 0.4], ["Hf", -1.2, 1.22, -1.92], ["Zr", 1.63, -1.43, -1.4], ["O", -2.64, 0.37, -0.43], ["Hf", 2.2, 1.65, 1.2], ["O", 2.99, 0.22, -0.2], ["O", -1.91, 0.24, 2.54], ["O", 0.56, 2.3, -2.2], ["O", -1.76, 2.74, -0.45], ["O", -1.93, -2.65, -0.51], ["O", 1.08, 3.2, 0.48], ["Hf", -2.84, 1.57, 1.18], ["Hf", -0.25, 1.21, 3.43], ["O", -1.43, -2.53, 2.29]]}}}, "notes": {"on all the methods": ["Charges from +2 to −4 were calculated, in a supercell of 72 atoms whose images lie 9.5 Å apart. There, at one mean-value k-point, away from Γ, VASP relaxed 143 defect structures with PBEsol, and then, with r²SCAN, the best at each charge that the defect held. A relaxation stops, often at its first step in the second functional, once it is predicted to gain under 4 meV more in the first or 8 meV in the second (16 after its first step), and that gain is counted. One that runs out of steps may have up to 50 meV left. The size correction (after Kumagai and Oba) uses a static permittivity of 16 to 21 by axis. Of the structures in PBEsol, 68 began from random distortions, at charges of +2, +1, 0, −1, −2, −3 and −4. Where PBEsol left other forms near the best there, the lowest few were relaxed in r²SCAN too. Last, eleven in PBEsol began from the best structure of a nearby charge. That stage found no clearly lower state that is counted. Afterwards the best structure was relaxed again in r²SCAN with another net moment: 2 μB at +2. Such starting structures were picked by the spins that a hybrid or a second code had found in a first pass, by close d orbitals, or by the next charge's new spin. That gave a lower state, in the first supercell by 0.14 eV at +2 (from 0 to 2 μB). After all that, one more structure was supplied, since other runs of ours suggested a lower state or a further stable charge. At +2 there was one that we had relaxed from the same defect's structure in a like crystal. That one was relaxed in r²SCAN in the first supercell and, if it was sound there, in the larger one, which decides. At +2 it gave no clearly lower state that is counted in r²SCAN.", "An electron that might trap itself beside it wasn't sought.", "Only the nearest neighbours are listed, so longer bonds may be left out.", "Every value leaves out spin–orbit coupling, which in r²SCAN hardly changes the host's gap. It is strong in the 5d shell of Pt, so any level or spin that involves that shell is less sure.", "The host was relaxed with its symmetry kept. On a coarser k-mesh that both codes took, VASP's gap with the supercell's PAW files differs from our DFT code's in HSE06 by −0.027 eV (−0.5%), and in DD-RSH-CAM by −0.047 eV (−0.7%). The conduction-band bottom is set by our DFT code's gap, so depths below it from VASP's cells would change by as much against VASP's own.", "DD-RSH-CAM's share of exact exchange comes from the electronic permittivity in r²SCAN, and wasn't made self-consistent. Fitted to the screening in the random-phase approximation on r²SCAN's bands, its inverse range is 1.49 Å⁻¹.", "The search can still miss a lower structure. In 91 settled defects of a random sample, twelve further random starting structures at each charge that they held lowered the least energy at some Fermi level by over 0.1 eV in 11, in r²SCAN's first supercell. The median of those falls was 0.4 eV (17% of the gap), and the largest 1.9 eV. Counting unstable charges too, 27 of 424 states fell by over 0.1 eV. This record's values include no such further random structures.", "To scale any error here, 0.1 eV is 1.9% of this crystal's gap in HSE06. The tests and other runs of ours that the methods' notes cite mostly used earlier builds of the programs."], "on r²SCAN": ["Aligned by the mean electrostatic potential, HSE06's valence-band top lies 0.70 eV below r²SCAN's, and its conduction-band bottom 0.39 eV above r²SCAN's, whose gap is 4.29 eV with the supercell's settings. Unless it is said below, a deep level stays put while those edges move, so its depth changes by that edge's shift.", "With r²SCAN, VASP also relaxed the states that are stable or nearly so in a larger supercell, of 144 atoms whose images lie 12.4 Å apart, and corrected them likewise. That changed their energies by +0.03 eV at +2, 0.00 eV at +1, +0.03 eV at 0, +0.03 eV at −1, +0.06 eV at −2, +0.08 eV at −3 and +0.06 eV at −4. The results include those changes, while the structures and the relaxation that follows a capture are the first cell's. Any other charge takes the change of the nearest one that was repeated. Counting from the valence-band top, the first cell alone gave (+2/+1) at 0.51 eV; (+1/0) at 0.95 eV; (0/−2) at 2.93 eV; (−2/−4) at 4.51 eV.", "The level (0/−2) takes more than one electron at once (negative U), and there the charge −1 lies 0.42 eV higher. The level (−2/−4) takes more than one electron at once (negative U), and there the charge −3 lies 0.46 eV higher.", "At a charge of 0, it has 6 O at 1.98 to 2.14 Å, where Zr had 7 O at 2.05 to 2.27 Å (of which 1 O is now 2.87 Å away), and lies 0.3 Å off the site. At a charge of +1, with one unpaired electron and 65% of the atoms' spin on one Pt and one O, it has 6 O at 1.94 to 2.13 Å, where Zr had 7 O at 2.05 to 2.27 Å (of which 1 O is now 2.88 Å away), and lies 0.3 Å off the site. At a charge of −2, it has 4 O at 1.98 to 2.06 Å, where Zr had 7 O at 2.05 to 2.27 Å (of which 3 O are now 3.02 to 3.13 Å away), and lies 0.8 Å off the site.", "At a charge of −1 the defect can capture an electron from the conduction-band bottom, which frees 2.86 eV. The atoms then move, by 15.4 amu^½ Å in mass-weighted distance, and give 2.59 eV to phonons, so the emission peaks at 0.27 eV. Of that relaxation, 0.32 eV is the correction for the cell's size, mostly for the ions' polarisation beyond it. The motion and its forces are only those within the cell. Any error in HSE06's gap passes into these energies. So this capture's relaxation probably includes a step from one well to another, which one pair of parabolas doesn't describe, and no phonon energy, Huang–Rhys factor, barrier or width is given. This capture is at the level (−1/−2), 2.52 eV above the valence-band top and 2.86 eV below the conduction-band bottom. That isn't among the levels above, since the state at a charge of −1 misses being stable by 0.42 eV where it comes nearest. In that state, with one unpaired electron and 67% of the atoms' spin on one Pt, it has 6 O at 1.99 to 2.28 Å, where Zr had 7 O at 2.05 to 2.27 Å (of which 1 O is now 2.87 Å away), and lies 0.3 Å off the site. This isn't the light of a transition within Pt's own d or f shells, which wasn't calculated. By these energies so much of what the capture frees goes to phonons that it would hardly give light, so its peak is only for information. The electron is taken from its band's edge, though by this method it first traps itself in this crystal, by 0.17 eV, which would lower the zero-phonon line by as much. In our tests of an earlier version of this method in GaN, emission peaks were 0.15 to 0.9 eV too low, or 4 to 26% of its gap.", "Where Pt has a partly filled d or f shell, its levels are less sure, since r²SCAN misplaces such a shell. The spin isn't settled, since in the first supercell, with no unpaired electrons the charge of +2 lies only about 0.14 eV higher than with two.", "O₂ is taken as no richer than at 1000 K and 1 bar, and all else is at 0 K. With the Fermi level less than 1.70 eV below the conduction-band bottom its energy is below zero, so it would form until it had pushed the Fermi level back.", "The size correction reaches 1.8 eV in the first supercell, so the energy at a charge of −4 is less sure. The level (+2/+1) lies inside r²SCAN's own valence band, and would leave the gap if it moved with that edge to HSE06's. By this method, the last hole at a charge of +2 is bound hardly more deeply, if at all, than one that traps itself in the perfect crystal, which gains 0.35 eV with its self-interaction avoided. So it may belong or pass to the host, and that charge may not be stable. HSE06 often makes so wide a gap too narrow, by a few tenths of an eV or, in the widest, by over 2 eV, so levels may lie further from one edge or both than is given, and one just inside the true gap may be missed. The edges' error also passes into the formation energies of charged states, and of those with a shallow or localised carrier.", "The chemical potentials rest on energies at 0 K in r²SCAN, by our DFT code, of the elements, the host and any competing phases, each relaxed within its symmetry and searched for lower magnetic states in small cells. Those phases were picked from lists of known and predicted crystals by earlier calculations and learned potentials' estimates, so one may have been missed. Unmeasured cells that seem to be only the host with a little of the guest weren't counted."], "on HSE06": ["Our DFT code then relaxed the perfect cell and nine of the defect's structures in HSE06, on the same lattice. The perfect cell's atoms moved by up to 0.02 Å, which gained 0.10 eV, and the defect's structures were given the same moves beforehand. The valence-band top and the gap of 5.45 eV are HSE06's by our DFT code for the crystal's own cell, whose atoms were relaxed likewise, but on a k-mesh and with its symmetry kept. That widened the gap by 0.07 eV.", "At a charge of +2, some of the holes are in a bond between the host's own O atoms. In HSE06 the lowest such bond that we found in the perfect crystal, calculated likewise, has its own level (+2/0) 0.58 eV above the valence-band top. The defect's state in HSE06 lies only 0.13 eV lower than it would with such holes in such bonds far away, so they are taken as the host's, and that method counts no charge from +2 up. Whether a charge more positive than +1 is stable isn't known.", "At each structure's end our DFT code searched for a lower electronic state, with the net spin free. The atoms were held in that search, so it can miss a state that is lower only once they have moved. For the states that count it found none more than 0.03 eV lower.", "Last, this hybrid relaxed the defect straight from each supplied structure. At +2 that gave the state that counts, whose gain on relaxing is from there.", "With r²SCAN, VASP also relaxed the states that are stable or nearly so in a larger supercell, of 144 atoms whose images lie 12.4 Å apart, and corrected them likewise. That changed their energies by +0.03 eV at +2, 0.00 eV at +1, +0.03 eV at 0, +0.03 eV at −1, +0.06 eV at −2, +0.08 eV at −3 and +0.06 eV at −4. HSE06 wasn't run in that cell, and its energies at those charges are given the same changes. Any other charge takes the change of the nearest one that was repeated. But the hybrid's state takes +0.13 eV at +2 instead, which is r²SCAN's change for another of its structures or spins.", "As the Fermi level rises through the gap, the defect's charge seems to go from +2 to +1, then 0, then −2, then −4. (+2/+1) isn't settled, and came out 0.45 eV above the valence-band top and 5.00 eV below the conduction-band bottom. (+1/0) lies 0.85 eV above the valence-band top and 4.60 eV below the conduction-band bottom. (0/−2) lies 2.96 eV above the valence-band top and 2.49 eV below the conduction-band bottom. It takes more than one electron at once (negative U), and there the charge −1 lies 0.42 eV higher. (−2/−4) lies 4.69 eV above the valence-band top and 0.76 eV below the conduction-band bottom. It takes more than one electron at once (negative U), and there the charge −3 lies 0.50 eV higher.", "Counting from the valence-band top, the study from r²SCAN's energies, in HSE06's gap of 5.38 eV on r²SCAN's structure, has (+2/+1) at 0.49 eV; (+1/0) at 0.99 eV; (0/−2) at 2.94 eV; (−2/−4) at 4.51 eV.", "At a charge of 0, it has 6 O at 1.95 to 2.13 Å, where Zr had 7 O at 2.04 to 2.27 Å (of which 1 O is now 2.87 Å away), and lies 0.3 Å off the site. At a charge of +1, with one unpaired electron and 87% of the atoms' spin on one O and one Pt, it has 6 O at 1.91 to 2.10 Å, where Zr had 7 O at 2.04 to 2.27 Å (of which 1 O is now 2.90 Å away), and lies 0.3 Å off the site. At a charge of +2, it has 6 O at 1.94 to 2.05 Å, where Zr had 7 O at 2.04 to 2.27 Å (of which 1 O is now 2.73 Å away), and lies 0.4 Å off the site, and one O atom has moved 1.2 Å off its site, and two O have formed a bond of 1.48 Å. At a charge of −2, it has 4 O at 1.96 to 2.03 Å, where Zr had 7 O at 2.04 to 2.27 Å (of which 3 O are now 3.04 to 3.13 Å away), and lies 0.9 Å off the site.", "The defect's own relaxation in HSE06 gained 0.04 eV at +2, 0.11 eV at +1, 0.01 eV at 0, 0.01 eV at −1, 0.01 eV at −2, 0.01 eV at −3 and 0.02 eV at −4.", "The following capture's numbers are only for information, and aren't settled, since one of its two states isn't counted as stable. At a charge of −1 the defect can capture an electron from the conduction-band bottom, which frees 2.91 eV. The atoms then move, by 15.6 amu^½ Å in mass-weighted distance, and give 2.62 eV to phonons, so the emission peaks at 0.29 eV. Of that relaxation, 0.31 eV is the correction for the cell's size, mostly for the ions' polarisation beyond it. The motion and its forces are only those within the cell. Any error in HSE06's gap passes into these energies. So this capture's relaxation probably includes a step from one well to another, which one pair of parabolas doesn't describe, and no phonon energy, Huang–Rhys factor, barrier or width is given. This capture is at the level (−1/−2), 2.54 eV above the valence-band top and 2.91 eV below the conduction-band bottom. That isn't among the levels above, since the state at a charge of −1 misses being stable by 0.42 eV where it comes nearest. In that state, with one unpaired electron and 65% of the atoms' spin on one Pt, it has 6 O at 1.98 to 2.29 Å, where Zr had 7 O at 2.04 to 2.27 Å (of which 1 O is now 2.87 Å away), and lies 0.3 Å off the site.", "Where Pt has a partly filled d or f shell, its levels are less sure, since its starting structures and spins come mostly from semilocal functionals, and a hybrid too can misplace such a shell.", "HSE06 often makes so wide a gap too narrow, by a few tenths of an eV or, in the widest, by over 2 eV, so levels may lie further from one edge or both than is given, and one just inside the true gap may be missed.", "The search can miss holes that are trapped on separate anions, and the hybrid was given a further start for them only where its notes say so, on one choice of atoms. So a state with several holes may lie lower than any here, by some tenths of an eV or more, which would move or add levels on the valence band's side."], "on DD-RSH-CAM": ["Our DFT code then relaxed the perfect cell and nine of the defect's structures in DD-RSH-CAM, on the same lattice. The perfect cell's atoms moved by up to 0.06 Å, which gained 0.20 eV, and the defect's structures were given the same moves beforehand. The valence-band top and the gap of 6.53 eV are DD-RSH-CAM's by our DFT code for the crystal's own cell, whose atoms were relaxed likewise, but on a k-mesh and with its symmetry kept. That widened the gap by 0.14 eV. DD-RSH-CAM's share of exact exchange falls from 100% at short range to 21% at long range, which is the inverse of the crystal's electronic permittivity, and is half way between at 0.3 Å. Where a band edge is made of d levels whose shell isn't full, DD-RSH-CAM's gap can be far too wide: by 1 to 3 eV in the monoxides from MnO to NiO (Liu et al., 2020, J. Phys.: Condens. Matter 32, 015502). In our tests it is 0.7 eV too wide in TiO₂, whose shell is empty, and in LiCoO₂, whose cobalt has no moment, it is 6.5 eV where HSE06 gives 4.2.", "At each structure's end our DFT code searched for a lower electronic state, with the net spin free. The atoms were held in that search, so it can miss a state that is lower only once they have moved. For the states that count it found none more than 0.03 eV lower.", "Last, this hybrid relaxed the defect straight from each supplied structure. At +2 that gave no clearly lower state that is counted.", "With r²SCAN, VASP also relaxed the states that are stable or nearly so in a larger supercell, of 144 atoms whose images lie 12.4 Å apart, and corrected them likewise. That changed their energies by +0.03 eV at +2, 0.00 eV at +1, +0.03 eV at 0, +0.03 eV at −1, +0.06 eV at −2, +0.08 eV at −3 and +0.06 eV at −4. DD-RSH-CAM wasn't run in that cell, and its energies at those charges are given the same changes. Any other charge takes the change of the nearest one that was repeated.", "As the Fermi level rises through the gap, the defect's charge goes from +2 to +1, then 0, then −2, then −4. (+2/+1) lies 1.15 eV above the valence-band top and 5.38 eV below the conduction-band bottom. (+1/0) lies 1.63 eV above the valence-band top and 4.90 eV below the conduction-band bottom. (0/−2) lies 3.51 eV above the valence-band top and 3.02 eV below the conduction-band bottom. It takes more than one electron at once (negative U), and there the charge −1 lies 0.30 eV higher. (−2/−4) lies 5.40 eV above the valence-band top and 1.13 eV below the conduction-band bottom. It takes more than one electron at once (negative U), and there the charge −3 lies 0.40 eV higher.", "Counting from the valence-band top, the study from r²SCAN's energies, in HSE06's gap of 5.4 eV, has (+2/+1) at 0.49 eV; (+1/0) at 0.99 eV; (0/−2) at 2.94 eV; (−2/−4) at 4.51 eV. That puts (+2/+1) 4.89 eV, (+1/0) 4.39 eV, (0/−2) 2.44 eV and (−2/−4) 0.87 eV below HSE06's conduction-band bottom.", "At a charge of 0, it has 6 O at 1.94 to 2.13 Å, where Zr had 7 O at 2.04 to 2.28 Å (of which 1 O is now 2.90 Å away), and lies 0.3 Å off the site. At a charge of +1, with one unpaired electron and 83% of the atoms' spin on one O, it has 6 O at 1.95 to 2.10 Å, where Zr had 7 O at 2.04 to 2.28 Å (of which 1 O is now 2.91 Å away), and lies 0.3 Å off the site. At a charge of +2, with two unpaired electrons and 83% of the atoms' spin on two O, it has 6 O at 1.94 to 2.11 Å, where Zr had 7 O at 2.04 to 2.28 Å (of which 1 O is now 2.87 Å away), and lies 0.3 Å off the site. At a charge of −2, it has 4 O at 1.96 to 2.03 Å, where Zr had 7 O at 2.04 to 2.28 Å (of which 3 O are now 3.03 to 3.14 Å away), and lies 0.8 Å off the site.", "The defect's own relaxation in DD-RSH-CAM gained 0.60 eV at +2, 0.37 eV at +1, 0.03 eV at 0, 0.01 eV at −1, 0.04 eV at −2, 0.05 eV at −3 and 0.08 eV at −4.", "The following capture's numbers are only for information, and aren't settled, since one of its two states isn't counted as stable. At a charge of −1 the defect can capture an electron from the conduction-band bottom, which frees 3.32 eV. The atoms then move, by 15.6 amu^½ Å in mass-weighted distance, and give 2.59 eV to phonons, so the emission peaks at 0.73 eV. Of that relaxation, 0.33 eV is the correction for the cell's size, mostly for the ions' polarisation beyond it. The motion and its forces are only those within the cell. Any error in DD-RSH-CAM's gap passes into these energies. So this capture's relaxation probably includes a step from one well to another, which one pair of parabolas doesn't describe, and no phonon energy, Huang–Rhys factor, barrier or width is given. This capture is at the level (−1/−2), 3.21 eV above the valence-band top and 3.32 eV below the conduction-band bottom. That isn't among the levels above, since the state at a charge of −1 misses being stable by 0.30 eV where it comes nearest. In that state, with one unpaired electron and 68% of the atoms' spin on one Pt, it has 6 O at 1.97 to 2.30 Å, where Zr had 7 O at 2.04 to 2.28 Å (of which 1 O is now 2.88 Å away), and lies 0.3 Å off the site.", "Where Pt has a partly filled d or f shell, its levels are less sure, since its starting structures and spins come mostly from semilocal functionals, and a hybrid too can misplace such a shell.", "In the study in r²SCAN, the last hole at a charge of +2 is bound hardly more deeply, if at all, than one that traps itself in the perfect crystal, which gains 0.35 eV with its self-interaction avoided. So it may belong or pass to the host, and that charge may not be stable.", "The search can miss holes that are trapped on separate anions, and the hybrid was given a further start for them only where its notes say so, on one choice of atoms. So a state with several holes may lie lower than any here, by some tenths of an eV or more, which would move or add levels on the valence band's side."]}, "run_times": ["HSE06 single point, with a search for lower states, in our DFT code, 2 runs (72 atoms): 518 to 704 s each on 8 vCPUs (AMD EPYC, Intel Xeon).", "HSE06 relaxation, with a search for lower states, in our DFT code, 9 runs (72 atoms): 307 to 3,336 s each on 8 vCPUs (AMD EPYC, Intel Xeon).", "HSE06 band edges of the host in our DFT code (12 atoms): 26 s on 16 vCPUs (AMD EPYC).", "HSE06 relaxation of the host's own cell in our DFT code (12 atoms): 180 s on 8 vCPUs (Intel Xeon).", "HSE06 band edges of the host in our DFT code (12 atoms): 40 s on 8 vCPUs (AMD EPYC).", "DD-RSH-CAM single point, with a search for lower states, in our DFT code, 2 runs (72 atoms): 667 to 738 s each on 8 vCPUs (AMD EPYC, Intel Xeon).", "DD-RSH-CAM relaxation, with a search for lower states, in our DFT code, 9 runs (72 atoms): 609 to 4,627 s each on 8 vCPUs (AMD EPYC, Intel Xeon).", "DD-RSH-CAM band edges of the host in our DFT code (12 atoms): 32 s on 16 vCPUs (AMD EPYC).", "DD-RSH-CAM relaxation of the host's own cell in our DFT code (12 atoms): 278 s on 8 vCPUs (Intel Xeon).", "DD-RSH-CAM band edges of the host in our DFT code (12 atoms): 132 s on 8 vCPUs (AMD EPYC).", "HSE06 relaxation, with a search for lower states, in our DFT code (72 atoms): 20 s on one H100.", "DD-RSH-CAM relaxation, with a search for lower states, in our DFT code (72 atoms): 36 s on one H100.", "HSE06 single point of a reference in our DFT code, 2 runs (1 to 2 atoms): 17 to 41 s each on 8 vCPUs (AMD EPYC).", "r²SCAN single point, with a search for lower states, in our DFT code, 6 runs (72 atoms): 63 to 504 s each on 8 vCPUs (AMD EPYC, Intel Xeon).", "r²SCAN single point of a reference in our DFT code, 2 runs (1 to 2 atoms): 3 to 8 s each on 8 vCPUs (AMD EPYC).", "G₀W₀ of the host in our DFT code (12 atoms): 62 s on 16 vCPUs (Intel Xeon).", "G₀W₀ of a doped supercell in our DFT code, 3 runs (72 atoms): 82 to 87 s each on 16 vCPUs (AMD EPYC)."]}